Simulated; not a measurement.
{"formula": "MnFe", "space_group": "P4/mmm", "property": "orbital make-up of the electronic states", "method": {"name": "r²SCAN, with Löwdin's projections of the states", "program": "our DFT code", "known_error": "In our tests on 61 crystals, our DFT code and VASP agreed within 0.05 eV on a centre and 1 point on a share nine times in ten, but another choice of orbitals often changes a share by 10 to 60% of itself, and typically moves a centre by 0.1 eV, or by 0.3 for an early metal's d and 0.7 for a metal's p."}, "notes": ["Our DFT code projects the states on free atoms' orbitals, made orthogonal by Löwdin's method, and our own script averages over energy, so counts and shares are approximate.", "A shell's centre is the mean energy of the middle 80% of its filled states, over all its element's atoms, and its marks are the means around their 10% and 90% points. Its count includes its share of the bonds, so a formally empty shell has one too.", "Energies are from the Fermi level, and states are counted down to −12 eV. A shell may have gaps between its marks, so its centre is a mean and needn't be a level. Weight in a distant band can pull a mark far out, and the centre too.", "Densities of states are of both spins, and are converged to about 5%, except beside narrow peaks and in dips. Those at the Fermi level are averaged over about 0.1 eV, so beside a steep edge they take in its tail.", "The rest of the states lies in shells that aren't named, such as most elements' outer s, or in no orbital, as between the atoms. Most metals' empty p shells aren't projected on, so their neighbours' counts and shares take in part of that weight.", "The remaining notes are on the crystal's structure and ground state.", "r²SCAN puts the magnetic metals Cr, Fe and Co too low in energy beside many of their compounds, so one that has been made can seem unstable, most of all where that element is among its competing phases.", "r²SCAN can give a metal moments that are too large, or that the real one lacks, and can choose the wrong order.", "r²SCAN's large moments on Mn made several metals' volumes over 5% too large in our tests."], "values": {"filled_shells": {"Mn 3d": {"electrons_per_atom": 5.6, "centre_eV": -3.21, "lower_mark_eV": -4.7, "upper_mark_eV": -1.1}, "Fe 3d": {"electrons_per_atom": 6.8, "centre_eV": -2.64, "lower_mark_eV": -4.6, "upper_mark_eV": -0.8}}, "states_at_the_fermi_level_per_eV_per_atom": 0.42, "mean_states_per_eV_per_atom_in_ranges_from_the_fermi_level": {"−1.5 to 0 eV": 1.05, "−0.3 to 0 eV": 0.51, "0 to 0.3 eV": 0.38, "0 to 1.5 eV": 1.14}, "shares_at_the_fermi_level_percent": {"Fe 3d": 45, "Mn 3d": 35, "the rest": 20}, "states_at_the_fermi_level_per_eV_per_atom_of_its_element": {"Mn 3d": 0.29, "Fe 3d": 0.38}}, "structure": {"cell": {"a": 2.505, "c": 4.043}, "sites": [["Mn", "1a", 0, 0, 0], ["Fe", "1d", 0.5, 0.5, 0.5]], "relaxed_in": "r²SCAN", "starting_structure": "a calculated one from the Alexandria database"}, "ground_state": {"method": "r²SCAN", "program": "our DFT code", "energy_above_hull_meV_per_atom": 62, "magnetic_order": "ferrimagnetic"}, "notes_on_the_results": {"notes": ["Within 1.5 eV of the Fermi level the density of states, per eV and atom and averaged over about 0.1 eV, is highest (2.35) at +1.40 eV. Within 1.5 eV of the Fermi level it is lowest (0.35) at +0.30 eV."]}, "run_times": {"this_property": ["Our DFT code, r²SCAN single point with density of states (8 atoms, 448 k-points, 3,328-point k-mesh for the density of states, spin-polarised): 40 s on 16 vCPUs (AMD EPYC)."]}}